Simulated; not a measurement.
{"formula": "RbNa2MnBr6", "space_group": "P1", "property": "relaxed structure and formation energy", "method": {"name": "r²SCAN+U+rVV10 (U = 1.7 eV on Mn)", "program": "dft", "known_error": "On oxides and halides with a U in our tests, it missed measured formation enthalpies by 0.03 eV per atom and volumes by 2% on average. Its competing phases and elements may have used any of our builds. Put on one zero, their energies agreed within 0.13 meV per atom in nine of ten, but about one magnetic run in fifty ended in another state."}, "notes": ["A learned potential took the relaxation's first steps, and DFT finished it. No distortion of lower symmetry was looked for, except any that an order of spins or orbitals brings, so the crystal may be unstable against one.", "The hull is built from a list of measured and predicted phases of these elements, in the same method. Most of those were relaxed by a learned potential and then loosely by DFT, which in a few left the potential's cell as it was.", "The energies of the metals with a U, and of O₂, F₂ and Cl₂, each have a shift that is fitted to measured formation enthalpies.", "A label such as Na1 counts that element's sites, in the structure's order.", "The formation energy is relative to bcc Rb, bcc Na, Mn's fitted energy and solid Br₂.", "Our list of phases has no other structure of this formula, so none was compared.", "In our tests on five chlorides and bromides, the gap in r²SCAN with a U was up to 1.5 eV too narrow.", "r²SCAN+U+rVV10 can choose the wrong magnetic order, or give one to a crystal that really has none."], "caution": "Some of these results are doubtful; see the notes after them.", "values": {"formation_energy_eV_per_atom": -1.418, "energy_above_hull_meV_per_atom": 99, "band_gap_eV": 0.34, "gap_is_direct": false, "least_direct_gap_eV": 0.39, "density_g_per_cm3": 3.59, "volume_Å3_per_atom": 30.82, "magnetic_order": "ferromagnetic", "kind_of_order_is_decided_in_this_method": true, "net_moment_μB_per_formula_unit": 4.0, "dimensions_of_bonding": 3, "is_polar": true, "nearest_neighbours_Å": {"Mn–Br": 2.46, "Na–Br": 2.77, "Rb–Br": 3.41}, "neighbours": {"Rb": "8 Br at 3.41 to 3.89 Å", "Na1": "6 Br at 2.77 to 3.03 Å", "Na2": "6 Br at 2.81 to 3.20 Å", "Mn": "5 Br at 2.46 to 2.57 Å [MnBr₅ trigonal bipyramid]", "Br1": "1 Mn at 2.57 Å, 2 Na at 2.94 and 3.03 Å and 2 Rb at 3.48 and 3.74 Å", "Br2 and Br6": "1 Mn at 2.46 Å, 2 Na at 2.91 to 3.20 Å and 1 Rb at 3.41 to 3.59 Å", "Br3": "1 Mn at 2.49 Å and 2 Na at 2.87 and 2.98 Å", "Br4": "2 Na at 2.77 and 2.81 Å (137° apart) and 2 Rb at 3.46 and 3.57 Å", "Br5": "1 Mn at 2.53 Å, 2 Na at 2.90 and 3.15 Å and 2 Rb at 3.42 and 3.89 Å"}, "shortest_distances_of_other_pairs_Å": {"Na–Mn": 3.64}, "lowest_mixture_of_other_formulas": [{"formula": "NaBr", "space_group": "Fm-3m", "share_of_atoms": 0.4, "formation_energy_eV_per_atom": -1.8, "structure_is_from": "the Materials Project"}, {"formula": "RbMnBr3", "space_group": "Pnma", "share_of_atoms": 0.25, "formation_energy_eV_per_atom": -1.585, "structure_is_by_analogy": true}, {"formula": "RbBr3", "space_group": "Pnma", "share_of_atoms": 0.2, "formation_energy_eV_per_atom": -1.063, "structure_is_by_analogy": true}, {"formula": "MnBr2", "space_group": "P-3m1", "share_of_atoms": 0.15, "formation_energy_eV_per_atom": -1.26}], "energy_above_that_mixture_meV_per_atom": 99}, "structure": {"cell": {"a": 6.995, "b": 7.196, "c": 7.202, "alpha": 68.04, "beta": 68.03, "gamma": 74.34}, "sites": [["Rb", "1a", 0, 0, 0], ["Na", "1a", 0.2596, 0.1997, 0.3168], ["Na", "1a", 0.6445, 0.6721, 0.9161], ["Mn", "1a", 0.1907, 0.6141, 0.6024], ["Br", "1a", 0.0449, 0.5047, 1.0054], ["Br", "1a", 0.4216, 0.8146, 0.6077], ["Br", "1a", 0.4881, 0.4426, 0.3699], ["Br", "1a", 0.5001, 0.0533, 0.9818], ["Br", "1a", 0.9414, 0.9381, 0.5112], ["Br", "1a", 0.9458, 0.4293, 0.5948]], "relaxed_in": "r²SCAN+U+rVV10 (U = 1.7 eV on Mn)", "before_relaxation": {"source": "a calculated one from the Alexandria database", "space_group": "P1", "cell": {"a": 7.177, "b": 7.369, "c": 7.575, "alpha": 74.11, "beta": 67.17, "gamma": 75.55}, "sites": [["Rb", "1a", 0, 0, 0], ["Na", "1a", 0.2846, 0.1223, 0.3511], ["Na", "1a", 0.6389, 0.6621, 0.9044], ["Mn", "1a", 0.189, 0.5788, 0.603], ["Br", "1a", 0.0405, 0.5152, 0.9677], ["Br", "1a", 0.4179, 0.7691, 0.6149], ["Br", "1a", 0.4698, 0.4421, 0.3355], ["Br", "1a", 0.5034, 0.0324, 0.9863], ["Br", "1a", 0.9621, 0.8783, 0.4973], ["Br", "1a", 0.9632, 0.3786, 0.6043]]}}, "notes_on_the_results": {"notes": ["The crystal's relaxation moved far from the starting structure.", "Through its 6 Br, Na1 shares edges with 2 Mn, and corners with 6 Na (Na–Br–Na 96 to 174°) and 1 Mn. Through its 6 Br, Na2 shares a face with 1 Mn, and corners with 6 Na (Na–Br–Na 96 to 174°) and 2 Mn. Through its 5 Br, Mn shares a face with 1 Na, edges with 2 Na, and corners with 3 Na. That count leaves out Rb.", "Occupations of the d shells' natural orbitals, out of 1 for each spin, with U = 1.7 eV on Mn: Mn, majority 1.00 × 4, 0.74 and minority 0.23, 0.10, 0.07, 0.05 × 2.", "The electrons with a U may settle in several states, and this is the lowest that a search found in this cell.", "The band gap is indirect, from Γ to the zone-boundary point k = (0.5, 0.5, 0.5). Both edges of the gap belong to the majority spin. The least direct gap within one spin lies at the zone-boundary point k = (0.5, 0.5, 0.5). Here k is in the reciprocal axes of the conventional cell."]}, "run_times": {"relaxation_and_ground_state": ["The learned potential PET-OMat, first guess at the structure, which DFT may not use (10 atoms): 12 s on 4 vCPUs (Intel Xeon).", "r²SCAN+U+rVV10 single point, 26 runs (spin-polarised): from 5 s (10 atoms, 60 k-points, light settings) to 3.2 min (40 atoms, 48 k-points) on 16 vCPUs, summing to 10 min.", "r²SCAN+U+rVV10 single point, 2 runs (10 atoms, 3×3×3 k-mesh, spin-polarised, light settings): 14 to 16 s each on 4 vCPUs (Intel Xeon).", "r²SCAN+U+rVV10 search for the lowest filling of the orbitals, 2 runs (10 atoms, 8 k-points, spin-polarised, light settings): 19 to 25 s each on 4 vCPUs (Intel Xeon).", "r²SCAN+U+rVV10 relaxation, 2 runs (10 atoms, spin-polarised): 17 s (64 k-points, 2 steps) and 32 s (4×4×4 k-mesh, 7 steps) on 16 vCPUs (Intel Xeon).", "r²SCAN+U+rVV10 single point with band energies, 2 runs (10 atoms, 192 k-points, spin-polarised): 44 s (bands at 14 k-points) and 54 s (bands at 245 k-points) on 16 vCPUs (Intel Xeon).", "Together these used 3.5 vCPU-hours."]}}